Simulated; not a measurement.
{"material": "PtSe₂ on MoTeS", "family": "stacked monolayers of transition-metal dichalcogenides", "design": {"first": "MoTeS", "second": "PtSe2"}, "what": "The band offsets of one monolayer on another. The barrier for an electron is the second sheet's conduction edge less the first's, and for a hole the first's valence edge less the second's. Where a sheet's two faces are of different elements, the one named last faces the other sheet. A polar sheet's free structure may be given either way up. No sheet's stability was tested. Structures are Cartesian, in Å.", "method": "Each free sheet is relaxed in r²SCAN+rVV10 within its structure type, after a rough relaxation in PBEsol. Its band edges against the vacuum are HSE06's, with r²SCAN's shift by spin–orbit coupling. A slightly strained common cell, relaxed in r²SCAN+rVV10, adds the dipole that joining makes. It stands for a twisted or incommensurate stack, on which the spacing and binding depend. The sheets' mixing of states and screening of each other are left out, as are excitons, and an alloy is one ordered cell. All is in VASP, without spin polarisation.", "check_against_measurements": {"summary": "Five measured barriers for electrons, all between dichalcogenides of Mo, W or Pt, were missed by 0.07 eV on average, and the difference between two that share a sheet by 0.13 eV, against 0.29 for predicting no change. Three are differences of excitons' energies that neglect their binding, so are probably too small (Baranowski 2017, Catanzaro 2023, Zhao 2024), one is converted from a valence offset (Li 2021, with Goryca 2019's gaps), and the only one from tunnelling spectra was missed by 0.26 eV (Zhang 2025). No polar sheet, no sheet of Zr, Hf or Pd, and no gap or binding energy was checked.", "properties": {"barrier for electrons": {"bar": "missed, with only five measured junctions and four independent changes, where it asks for six of each (their error in a change was 0.13 eV, against 0.29 for predicting none)", "least_change_taken_as_resolved": "0.3 eV"}}, "failed": {"barrier for holes": "an error in a change of 1.12 eV, against a bar of 0.35 and 1.07 for predicting no change, mostly through three doubtful measurements among nine"}}, "first": {"name": "MoTeS", "formula": "MoTeS", "structure_type": "trigonal prisms, like MoS₂", "edges_against_the_facing_vacuum_eV": {"r2SCAN": {"valence": -6.036, "conduction": -4.918}, "HSE06": {"valence": -6.316, "conduction": -4.807}, "HSE06_with_spin_orbit_shift": {"valence": -6.302, "conduction": -4.812}}, "edges_in_this_cell's_zone": ["0.06 Å⁻¹ from Γ", "K"], "gap_eV": 1.49, "least_direct_gap_eV": 1.747, "vacuum_rise_from_far_to_facing_side_eV": 1.564, "before_relaxing": {"symbols": ["S", "Mo", "Te"], "cell": [[3.1571, 0.0, 0.0], [-1.57855, 2.734129, 0.0], [0.0, 0.0, 17.622371]], "positions": [[-0.0, 1.822753, 7.0], [0.0, 0.0, 8.576602], [-0.0, 1.822753, 10.622371]]}, "relaxed": {"symbols": ["S", "Mo", "Te"], "cell": [[3.353592, 0.0, 0.0], [-1.676796, 2.904296, 0.0], [0.0, 0.0, 17.358721]], "positions": [[-0.0, 1.936197, 7.0], [-0.0, 0.0, 8.468787], [-0.0, 1.936197, 10.358721]]}}, "second": {"name": "PtSe2", "formula": "PtSe2", "structure_type": "octahedra, like CdI₂", "edges_against_the_facing_vacuum_eV": {"r2SCAN": {"valence": -5.928, "conduction": -4.34}, "HSE06": {"valence": -6.099, "conduction": -4.167}, "HSE06_with_spin_orbit_shift": {"valence": -5.895, "conduction": -4.154}}, "edges_in_this_cell's_zone": ["Γ", "0.49 Å⁻¹ from Γ"], "gap_eV": 1.741, "least_direct_gap_eV": 2.075, "vacuum_rise_from_far_to_facing_side_eV": 0.0, "before_relaxing": {"symbols": ["Se", "Pt", "Se"], "cell": [[3.6608, 0.0, 0.0], [-1.8304, 3.170346, 0.0], [0.0, 0.0, 16.888908]], "positions": [[-0.0, 2.113564, 7.0], [0.0, 0.0, 8.444454], [1.8304, 1.056782, 9.888908]]}, "relaxed": {"symbols": ["Se", "Pt", "Se"], "cell": [[3.688999, 0.0, 0.0], [-1.844499, 3.194767, 0.0], [0.0, 0.0, 16.65252]], "positions": [[-0.0, 2.129845, 7.0], [-0.0, 0.0, 8.32626], [1.844499, 1.064922, 9.65252]]}}, "alignment": "type II, with electrons in MoTeS and holes in PtSe₂, 1.15 eV apart", "barriers_from_first_into_second_eV": {"electron": 0.588, "hole": -0.337}, "stack": {"principal_strains": [[-0.0148, -0.0148], [0.0155, 0.0155]], "spacing_A": 3.34, "rigid_binding_meV_per_A2": 16.38, "rise_of_second_sheet_by_the_dipole_eV": -0.069, "before_relaxing": {"symbols": ["S", "Mo", "Te", "S", "Mo", "Te", "S", "Mo", "Te", "S", "Mo", "Te", "S", "Mo", "Te", "S", "Mo", "Te", "S", "Mo", "Te", "S", "Mo", "Te", "S", "Mo", "Te", "Se", "Pt", "Se", "Se", "Pt", "Se", "Se", "Pt", "Se", "Se", "Pt", "Se", "Se", "Pt", "Se", "Se", "Pt", "Se", "Se", "Pt", "Se"], "cell": [[9.911615, 0.0, 0.0], [-4.955807, 8.58371, 0.0], [0.0, 0.0, 23.350241]], "positions": [[0.0, 1.907491, 10.358721], [0.0, 0.0, 8.889934], [0.0, 1.907491, 7.0], [-1.651936, 4.768727, 10.358721], [-1.651936, 2.861237, 8.889934], [-1.651936, 4.768727, 7.0], [-3.303871, 7.629964, 10.358721], [-3.303872, 5.722473, 8.889934], [-3.303871, 7.629964, 7.0], [3.303872, 1.907491, 10.358721], [3.303872, 0.0, 8.889934], [3.303872, 1.907491, 7.0], [1.651936, 4.768727, 10.358721], [1.651936, 2.861237, 8.889934], [1.651936, 4.768727, 7.0], [0.0, 7.629964, 10.358721], [0.0, 5.722473, 8.889934], [0.0, 7.629964, 7.0], [6.607743, 1.907491, 10.358721], [6.607743, 0.0, 8.889934], [6.607743, 1.907491, 7.0], [4.955808, 4.768727, 10.358721], [4.955808, 2.861237, 8.889934], [4.955808, 4.768727, 7.0], [3.303872, 7.629964, 10.358721], [3.303872, 5.722473, 8.889934], [3.303872, 7.629964, 7.0], [5.97378, 0.987496, 16.350241], [7.389725, 2.622489, 15.023981], [5.265808, 3.031236, 13.697721], [3.14189, 3.439984, 16.350241], [4.557835, 5.074977, 15.023981], [2.433918, 5.483725, 13.697721], [-2.52189, 8.344961, 16.350241], [3.849863, 1.396244, 15.023981], [1.725946, 1.804992, 13.697721], [0.31, 5.892473, 16.350241], [1.725945, 7.527466, 15.023981], [-0.397972, 7.936214, 13.697721], [-0.397972, 2.21374, 16.350241], [1.017973, 3.848733, 15.023981], [-1.105944, 4.257481, 13.697721], [3.849863, 7.118717, 16.350241], [0.31, 0.17, 15.023981], [8.097698, 0.578748, 13.697721], [6.681753, 4.666229, 16.350241], [-1.813917, 6.301221, 15.023981], [5.973781, 6.709969, 13.697721]]}, "relaxed": {"symbols": ["S", "Mo", "Te", "S", "Mo", "Te", "S", "Mo", "Te", "S", "Mo", "Te", "S", "Mo", "Te", "S", "Mo", "Te", "S", "Mo", "Te", "S", "Mo", "Te", "S", "Mo", "Te", "Se", "Pt", "Se", "Se", "Pt", "Se", "Se", "Pt", "Se", "Se", "Pt", "Se", "Se", "Pt", "Se", "Se", "Pt", "Se", "Se", "Pt", "Se"], "cell": [[9.911615, 0.0, 0.0], [-4.955807, 8.58371, 0.0], [0.0, 0.0, 23.334559]], "positions": [[-0.001997, 1.908653, 10.405416], [-0.000546, 0.000536, 8.916485], [-0.000153, 1.907142, 7.003133], [-1.65809, 4.77406, 10.389908], [8.259368, 2.861359, 8.914865], [-1.652321, 4.768497, 7.000583], [-3.299323, 7.635227, 10.397501], [6.60514, 5.725135, 8.912311], [-3.304173, 7.630496, 7.001745], [3.308328, 1.907889, 10.404022], [3.305568, 0.001026, 8.912], [3.304144, 1.907557, 7.002142], [1.647324, 4.762882, 10.39618], [1.651743, 2.858396, 8.914643], [1.65211, 4.768129, 7.001224], [0.004538, 7.62664, 10.385031], [-0.000449, 5.720732, 8.909295], [0.000421, 7.630106, 7.0], [6.607807, 1.907867, 10.404483], [6.610601, 0.000403, 8.913272], [6.608104, 1.907652, 7.002503], [4.953972, 4.77025, 10.405663], [4.956953, 2.861947, 8.915073], [4.955505, 4.76877, 7.002242], [3.30402, 7.625507, 10.403888], [3.302567, 5.721372, 8.914666], [3.304229, 7.629931, 7.002739], [5.9737, 0.988051, 16.33182], [7.389354, 2.621577, 15.033669], [5.263509, 3.031786, 13.735595], [3.141845, 3.440121, 16.334559], [4.558502, 5.074438, 15.036616], [2.439857, 5.486712, 13.740126], [-2.523043, 8.345085, 16.331532], [3.848707, 1.398037, 15.036158], [1.727282, 1.804647, 13.735669], [0.310032, 5.892371, 16.330982], [1.726957, 7.52755, 15.034082], [-0.402404, 7.941163, 13.747633], [-0.397208, 2.213131, 16.33004], [1.019186, 3.848221, 15.034687], [-1.1004, 4.252852, 13.744026], [3.849921, 7.118841, 16.331059], [0.309471, 0.169757, 15.031025], [8.096633, 0.58213, 13.734689], [6.682067, 4.665629, 16.332905], [-1.814768, 6.301475, 15.03571], [5.968992, 6.703582, 13.73889]]}}, "run_times": ["r²SCAN+rVV10 relaxation of a free sheet in VASP, on 10×10 k-points (3 atoms): 472 s on 16 vCPUs (Intel Xeon).", "r²SCAN and HSE06 bands of a free sheet in VASP, on 18×18 k-points (3 atoms): 262 s on 16 vCPUs (Intel Xeon).", "r²SCAN bands of a free sheet with spin–orbit coupling in VASP, on 36×36 k-points (3 atoms): 470 s on 16 vCPUs (Intel Xeon).", "r²SCAN+rVV10 relaxation of a free sheet in VASP, on 9×9 k-points (3 atoms): 258 s on 16 vCPUs (Intel Xeon).", "r²SCAN and HSE06 bands of a free sheet in VASP, on 12×12 k-points (3 atoms): 101 s on 16 vCPUs (AMD EPYC).", "r²SCAN bands of a free sheet with spin–orbit coupling in VASP, on 24×24 k-points (3 atoms): 111 s on 16 vCPUs (AMD EPYC).", "r²SCAN+rVV10 search for the stack's spacing in VASP, on 3×3 k-points (48 atoms): 632 s on 16 vCPUs (AMD EPYC).", "r²SCAN+rVV10 relaxation of the stack in VASP, on 3×3 k-points (48 atoms): 2,135 s on 16 vCPUs (AMD EPYC).", "r²SCAN+rVV10 energy and dipole of the stack in VASP, on 3×3 k-points (48 atoms): 870 s on 16 vCPUs (AMD EPYC).", "r²SCAN+rVV10 energy and dipole of the stack's lower sheet in VASP, on 3×3 k-points (27 atoms): 817 s on 16 vCPUs (AMD EPYC).", "r²SCAN+rVV10 energy and dipole of the stack's upper sheet in VASP, on 3×3 k-points (21 atoms): 312 s on 16 vCPUs (AMD EPYC)."]}